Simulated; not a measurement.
{"formula": "CaCr(PO4)2", "space_group": "C2/m", "property": "surface energy and band edges", "of": {"face": "(1 1 -2)", "termination": "O, with O at 0.61 Å beneath it as cut"}, "method": {"name": "r²SCAN on a slab, with HSE06 for the band edges that are marked so", "program": "dft", "known_error": "Magnets with a gap are untested, and on ten faces of other crystals ionisation energies were on average 0.8 eV too low in r²SCAN and 0.4 eV off in HSE06, and up to 1.7 and 1.1 too low."}, "notes": ["The slab was started in the crystal's magnetic order, and no other was tried at the face.", "The band edges are the crystal's own, and leave out the face's states in the gap.", "The moments are sizes, for each element's outermost atoms, however deep those lie. Each is within a sphere whose radius is about 0.4 of its atom's shortest bond, so a change in that bond at the face changes the value by that alone.", "The cut isn't flat, but goes round some atoms.", "The cut breaks 7.9 Ca–O (2.37 to 2.46 Å) and 3.9 Cr–O (1.95 Å) bonds per nm², for the two new faces together.", "The slab's atoms weren't shaken in DFT, so any distortion that orders the orbitals at the face may have been missed. In our tests with a U on six faces whose ions have a choice of orbitals, shaking lowered two surface energies, by 12 and 23%.", "The slab is bare and stoichiometric. A learned potential (PET-OMat) chose its cut and starting positions, from which r²SCAN relaxed it, with its middle held. A reconstruction may have been missed.", "The remaining notes are on the crystal's structure and ground state.", "r²SCAN can choose the wrong magnetic order, or give one to a crystal that really has none."], "caution": "Some of these results are doubtful; see the notes after them.", "values": {"surface_energy_J_per_m2": 0.75, "ionisation_energy_eV": 7.62, "electron_affinity_eV": 7.15, "ionisation_energy_hse06_eV": 8.91, "electron_affinity_hse06_eV": 6.95, "gap_at_face_eV": 0.29, "filled_surface_states_above_valence_top_eV": 0.17, "tensile_surface_stress_averaged_over_directions_N_per_m": 1.1, "outer_atoms_move_out_from_slab_middle_A": {"O": -0.22}, "moment_within_spheres_of_topmost_atoms_μB": {"Cr": 1.65}, "their_moment_within_spheres_in_the_crystal_μB": {"Cr": 1.71}}, "structure": {"cell": {"a": 7.752, "b": 5.182, "c": 6.984, "beta": 93.04}, "sites": [["Ca", "2a", 0, 0, 0], ["Cr", "2c", 0, 0, 0.5], ["P", "4i", 0.3663, 0, 0.7224], ["O", "4i", 0.2339, 0, 0.5476], ["O", "4i", 0.2921, 0, 0.9164], ["O", "8j", 0.0221, 0.2538, 0.2977]], "relaxed_in": "r²SCAN", "starting_structure": "a calculated one from the Alexandria database", "slab": {"atoms": 144, "thickness_A": 16.5, "surface_cell": {"a": 9.32, "b": 11.01, "gamma": 97.3}}}, "ground_state": {"method": "r²SCAN", "program": "dft", "energy_above_hull_meV_per_atom": 6, "magnetic_order": "antiferromagnetic"}, "notes_on_the_results": {"notes": ["The surface stress isn't converged with thickness: a thinner slab gives 1.3 N/m.", "In r²SCAN+U (U = 1 eV on Cr) the crystal has a gap of 0.27 eV. Here it's relaxed and cut without the U, which our slabs keep only for closed shells, or for magnets with a clear gap. The slab's d or f electrons may still have settled in other orbitals than the crystal's, which isn't checked directly.", "The remaining notes are on the crystal's structure and ground state.", "Without a U, the gap in r²SCAN of a compound with moments on an open d shell can be several times too narrow."]}, "run_times": {"this_property": ["The learned potential PET-OMat, first guess at the structure, which DFT may not use (24 atoms): 13 s on 4 vCPUs (AMD EPYC).", "The learned potential PET-OMat, screening and relaxations of candidate slabs, 4 runs: from 2.5 min (at most 96 atoms, 1 face) to 13 min (at most 96 atoms, 10 faces) on 16 vCPUs (AMD EPYC), summing to 25 min.", "r²SCAN relaxation in a fixed cell, 6 runs (spin-polarised, cell with vacuum): from 3.4 min (96 atoms, 9 k-points, 8 steps) to 6.9 min (144 atoms, 9 k-points, 7 steps) on 16 vCPUs (Intel Xeon), summing to 28 min.", "r²SCAN single point, 12 runs (spin-polarised): from 23 s (24 atoms, 156 k-points) to 7.4 min (120 atoms, 16 k-points, cell with vacuum) on 16 vCPUs, summing to 34 min.", "r²SCAN single point with band energies, 5 runs (spin-polarised): from 9 s (24 atoms, 32 k-points, bands at 1 k-point) to 14 min (144 atoms, 12 k-points, bands at 14 k-points, cell with vacuum) on 16 vCPUs (Intel Xeon), summing to 34 min.", "HSE06 single point with band energies (24 atoms, 32 k-points, bands at 1 k-point, spin-polarised): 1.8 min on 16 vCPUs (Intel Xeon).", "HSE06 single point, 3 runs (4 k-points, spin-polarised, cell with vacuum): from 5.9 min (72 atoms) to 19 min (96 atoms) on 16 vCPUs (Intel Xeon), summing to 39 min.", "Together these used 43 vCPU-hours.", "These runs were for 3 cuts of its faces together."]}}